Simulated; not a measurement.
{"formula": "Sc3Pd12Sb", "space_group": "P4/mmm", "property": "plasma frequency and Fermi velocity", "method": {"name": "r²SCAN", "program": "The DFT code and BoltzTraP2 26.3.1", "known_error": "In our tests on 28 metals, its plasma frequencies missed the measured ones by 13% in the median and were mostly too high, most of all in the magnets Fe and FeSn, at 1.7 and 2.6 times the measured."}, "notes": ["BoltzTraP2 interpolated the bands from 546 irreducible k-points. The sums over the Fermi surface are at 300 K, without spin–orbit coupling. The plasma frequency is Drude's, unscreened. All electrons are taken to have one mean free path λ, which isn't calculated. Correlations that make electrons heavier are left out."], "values": {"plasma_frequency_eV": 3.12, "rms_fermi_velocity_1e5_m_per_s": 3.98, "resistivity_times_mean_free_path_1e-16_ohm_m2": 23.5, "lowest_plasma_frequency_eV": 2.55, "highest_plasma_frequency_eV": 3.37, "resistivity_times_mean_free_path_along_best_axis_1e-16_ohm_m2": 21.1, "resistivity_times_mean_free_path_along_worst_axis_1e-16_ohm_m2": 30.3}, "structure": {"cell": {"a": 3.989, "c": 15.896}, "sites": [["Sc", "1a", 0, 0, 0], ["Sc", "2g", 0, 0, 0.2459], ["Pd", "1c", 0.5, 0.5, 0], ["Pd", "1d", 0.5, 0.5, 0.5], ["Pd", "2h", 0.5, 0.5, 0.2509], ["Pd", "4i", 0, 0.5, 0.1247], ["Pd", "4i", 0, 0.5, 0.3744], ["Sb", "1b", 0, 0, 0.5]], "relaxed_in": "r²SCAN", "starting_structure": "a calculated one from the Alexandria database"}, "ground_state": {"method": "r²SCAN", "program": "dft", "energy_above_hull_meV_per_atom": 3, "magnetic_order": "none"}, "notes_on_the_results": {"notes": ["The plasma frequency is 3.37 eV in the ab plane and 2.55 along c, with a root mean square of 3.12. On their own k-mesh, these sums have 0.37 states per eV and atom at the Fermi level.", "The resistivity times λ is 21.1 × 10⁻¹⁶ Ω m² in the ab plane and 30.3 along c, with a harmonic mean of 23.5."]}, "run_times": {"this_property": ["r²SCAN single point with band energies, 7 runs (16 atoms, 196 k-points): from 10 s (bands at 40 k-points) to 50 s (bands at 320 k-points) on 16 vCPUs (AMD EPYC), summing to 3.3 min.", "BoltzTraP2, band interpolation and Boltzmann transport, 4 runs (16 atoms, 11 bands): from 4 s (40 irreducible k-points) to 9 s (546 irreducible k-points) on 4 vCPUs, summing to 23 s.", "Together these used 55 vCPU-minutes."]}}